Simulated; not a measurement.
{"formula": "LaV2Fe9", "space_group": "R-3m", "property": "Bader charges", "method": {"name": "r²SCAN, with Bader's analysis of the density", "program": "our DFT code", "known_error": "In our tests on over 100 crystals, our DFT code's and VASP's mean charges of an element differed by 0.01 e in the median, and by about 0.3 e at most, in perchlorates, where our DFT code's match a calculation with all the electrons."}, "notes": ["Sites are numbered by element in the order of the structure's list, and are given only where an element's atoms differ by 0.05 e or more.", "A Bader charge is not an oxidation state: in a salt it's usually smaller, and in an alloy it also counts how the atoms share the space.", "Our own script averages the atoms' charges, and gives any maximum of the density on a bond between two like atoms of a non-metal or metalloid to those atoms.", "Electrons between the atoms, as in an electride, count as an atom's unless the density has a maximum there.", "The remaining notes are on the crystal's structure and ground state.", "r²SCAN puts the magnetic metals Cr, Fe and Co too low in energy beside many of their compounds, so one that has been made can seem unstable, most of all where that element is among its competing phases.", "r²SCAN can give a metal moments that are too large, or that the real one lacks, and can choose the wrong order."], "structure": {"cell": {"a": 4.983, "c": 23.734}, "sites": [["La", "3a", 0, 0, 0], ["V", "6c", 0, 0, 0.1457], ["Fe", "3b", 0, 0, 0.5], ["Fe", "6c", 0, 0, 0.3331], ["Fe", "18h", 0.1662, 0.8338, 0.2456]], "relaxed_in": "r²SCAN", "starting_structure": "a guess, made by putting other elements into a known structure and scaling its cell"}, "values": {"mean_charges_e": {"La": 1.27, "V": 0.83, "Fe": -0.33}, "charges_of_unlike_sites_e": {"Fe1": -0.43, "Fe2": -0.22, "Fe3": -0.34}, "mean_basin_volumes_Å3": {"La": 19.1, "V": 12.9, "Fe": 13.9}}, "ground_state": {"method": "r²SCAN", "program": "our DFT code", "energy_above_hull_meV_per_atom": 163, "magnetic_order": "ferrimagnetic"}, "run_times": {"this_property": ["Our DFT code, r²SCAN single point with Bader charges (12 atoms, 500 k-points, spin-polarised): 33 s on 16 vCPUs (AMD EPYC)."]}}